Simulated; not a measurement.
{"formula": "In3GaN4", "space_group": "Cm", "property": "electronic permittivity and Born charges", "method": {"name": "HSE06 perturbation theory, with the ions held, on the structure from r²SCAN", "program": "dft", "known_error": "In our tests of HSE06 on 19 crystals without moments, the electronic permittivity was typically 2% from the measured one, and at worst 35% too low."}, "notes": ["The structure's stability wasn't tested in HSE06."], "caution": "Some of these results are doubtful; see the notes after them.", "values": {"electronic_permittivity": null, "refractive_index": null, "principal_refractive_indices": null, "birefringence": null, "reflectance_below_the_gap": null, "electronic_polarisability_Å3_per_formula_unit": null, "electronic_permittivity_tensor": null, "born_charges_e": null}, "structure": {"cell": {"a": 12.681, "b": 3.449, "c": 5.992, "beta": 117.93}, "sites": [["In", "2a", 0, 0, 0], ["In", "2a", 0.2441, 0, 0.9068], ["In", "2a", 0.4888, 0, 0.4893], ["Ga", "2a", 0.7457, 0, 0.4176], ["N", "2a", 0.1947, 0, 0.2137], ["N", "2a", 0.4337, 0, 0.0975], ["N", "2a", 0.6827, 0, 0.6624], ["N", "2a", 0.9213, 0, 0.5933]], "relaxed_in": "r²SCAN", "starting_structure": "an ordered model of a disordered alloy, made by putting other elements into a structure from the Materials Project or the Crystallography Open Database and relaxing it with the learned potential PET-OMat"}, "ground_state": {"method": "r²SCAN", "program": "dft", "energy_above_hull_meV_per_atom": 47, "magnetic_order": "none"}, "notes_on_the_results": {"notes": ["The numbers that follow are only as calculated, and are too unsure to count as results. The response to a field didn't converge with the k-points of our usual mesh, and no finer one was run.", "Electronic permittivity ε∞, with the ions held: 6.31 along b, and from 6.31 to 6.48 in the plane of a and c, with a mean of 6.37. Well below the gap and above the vibrations, the mean gives a refractive index of 2.523, and the birefringence is 0.033.", "Born charges in e, as means over directions, with their range over an element's sites: In +2.86 to +2.90, Ga +2.83, N −2.88 to −2.86.", "Where the gap without exact exchange is narrow or closed, as it is here, HSE06's electronic permittivity can be far off.", "The remaining notes are on the crystal's structure and ground state.", "Another structure of this formula, one from the Materials Project in space group P6_3mc, lies 26 meV per atom below the crystal.", "In r²SCAN, a gap as narrow as this crystal's is often half the real one, or less."]}, "run_times": {"this_property": ["HSE06 single point (8 atoms, 64 k-points): 14 s on 16 vCPUs (AMD EPYC).", "HSE06 DFPT permittivity and Born charges with their ground state (8 atoms, 64 k-points): 8.5 min on 16 vCPUs (AMD EPYC).", "Together these used 2.3 vCPU-hours."]}}